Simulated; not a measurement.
{"formula": "Ca2Pd3ZnGe4", "space_group": "P-4m2", "property": "relaxed structure and formation energy", "method": {"name": "r²SCAN", "program": "dft", "known_error": "On alloys and other crystals with few anions or none in our tests, it missed measured formation enthalpies by 0.05 eV per atom and volumes by 1.5% on average. Its competing phases and elements may have used any of our builds. Put on one zero, their energies agreed within 0.13 meV per atom in nine of ten, but about one magnetic run in fifty ended in another state."}, "notes": ["A learned potential took the relaxation's first steps, and DFT finished it. No distortion of lower symmetry was looked for, except any that an order of spins or orbitals brings, so the crystal may be unstable against one.", "The hull is built from a list of measured and predicted phases of these elements, in the same method. Most of those were relaxed by a learned potential and then loosely by DFT, which in a few left the potential's cell as it was.", "In our tests the cohesive energies of 22 transition metals missed by 0.4 eV per atom on average, and a compound carries its elements' errors in proportion.", "The states at the Fermi level are averaged over about 0.1 eV.", "A label such as Pd1 counts that element's sites, in the structure's order.", "Our list of phases has no other structure of this formula, so none was compared."], "structure": {"cell": {"a": 4.224, "c": 10.531}, "sites": [["Ca", "2g", 0, 0.5, 0.248], ["Pd", "1a", 0, 0, 0], ["Pd", "2g", 0, 0.5, 0.6304], ["Zn", "1b", 0.5, 0.5, 0], ["Ge", "1c", 0.5, 0.5, 0.5], ["Ge", "1d", 0, 0, 0.5], ["Ge", "2g", 0, 0.5, 0.8644]], "relaxed_in": "r²SCAN", "before_relaxation": {"source": "a calculated one from the Alexandria database", "space_group": "P-4m2", "cell": {"a": 4.254, "c": 10.664}, "sites": [["Ca", "2g", 0, 0.5, 0.2481], ["Pd", "1a", 0, 0, 0], ["Pd", "2g", 0, 0.5, 0.632], ["Zn", "1b", 0.5, 0.5, 0], ["Ge", "1c", 0.5, 0.5, 0.5], ["Ge", "1d", 0, 0, 0.5], ["Ge", "2g", 0, 0.5, 0.864]]}}, "values": {"formation_energy_eV_per_atom": -0.617, "energy_above_hull_meV_per_atom": 43, "cohesive_energy_eV_per_atom": 3.96, "band_gap_eV": 0.0, "states_at_fermi_level_per_eV_per_atom": 0.41, "unenhanced_sommerfeld_coefficient_mJ_per_K2_per_mol_of_atoms": 0.97, "density_g_per_cm3": 6.67, "volume_Å3_per_atom": 18.79, "magnetic_order": "none", "dimensions_of_bonding": 3, "is_polar": false, "nearest_neighbours_Å": {"Pd–Ge": 2.46, "Zn–Ge": 2.55, "Ca–Ge": 3.21}, "neighbours": {"Ca": "8 Ge (4 at 3.21 and 4 at 3.39 Å), 6 Pd (4 at 3.25 and 2 at 3.36 Å) and 2 Zn at 3.36 Å [1 more Ge at 4.04 Å]", "Pd1": "4 Ge at 2.55 Å, 4 Zn at 2.99 Å and 4 Ca at 3.36 Å", "Pd2": "5 Ge (1 at 2.46 and 4 at 2.52 Å) and 4 Ca at 3.25 Å", "Zn": "4 Ge at 2.55 Å, 4 Pd at 2.99 Å and 4 Ca at 3.36 Å", "Ge1 and Ge2": "4 Pd at 2.52 Å, 4 Ge at 2.99 Å and 4 Ca at 3.39 Å [distorted cuboctahedron]", "Ge3": "3 Pd (1 at 2.46 and 2 at 2.55 Å), 2 Zn at 2.55 Å and 4 Ca at 3.21 Å"}, "lowest_mixture_of_other_formulas": [{"formula": "Ca2PdGe3", "space_group": "P6/mmm", "share_of_atoms": 0.4, "formation_energy_eV_per_atom": -0.746}, {"formula": "CaPd2Ge2", "space_group": "I4/mmm", "share_of_atoms": 0.333, "formation_energy_eV_per_atom": -0.729, "structure_is_from": "the Materials Project"}, {"formula": "PdZn", "space_group": "P4/mmm", "share_of_atoms": 0.2, "formation_energy_eV_per_atom": -0.596, "structure_is_from": "the Materials Project"}, {"formula": "Ge", "share_of_atoms": 0.067}], "energy_above_that_mixture_meV_per_atom": 43}, "notes_on_the_results": {"notes": ["The formation energy is relative to fcc Ca, fcc Pd (ferromagnetic in r²SCAN, unlike the real metal; the moments lower that metal by about 10 meV per Pd atom), hcp Zn and diamond Ge.", "No lower state came from starting with parallel or opposed spins."]}, "run_times": {"relaxation_and_ground_state": ["The learned potential PET-MAD, first guess at the structure, which DFT may not use (10 atoms): 16 s on 4 vCPUs (AMD EPYC).", "r²SCAN single point, 9 runs (10 atoms): from 12 s (196 k-points, light settings) to 29 s (486 k-points) on 4 vCPUs (AMD EPYC), summing to 3.1 min.", "r²SCAN single point, 3 runs (20 atoms, spin-polarised, light settings): from 13 s (98 k-points) to 26 s (108 k-points) on 16 vCPUs (AMD EPYC), summing to 53 s.", "r²SCAN relaxation (10 atoms, 196 k-points, 4 steps): 26 s on 4 vCPUs (AMD EPYC).", "r²SCAN relaxation (10 atoms, 486 k-points, 4 steps): 15 s on 16 vCPUs (AMD EPYC).", "r²SCAN single point with band energies (10 atoms, 256 k-points, bands at 126 k-points): 11 s on 16 vCPUs (Intel Xeon).", "Together these used 36 vCPU-minutes."]}}